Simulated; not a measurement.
{"formula": "Li2(OH)Cl", "space_group": "Pnma", "property": "band gap under pressure", "method": {"name": "r²SCAN, from cells of slightly less and more volume with the shape and atoms relaxed, at 0 K", "program": "dft", "known_error": "In our tests of r²SCAN on nine mostly stiff crystals without moments, the gap's dE/d ln V was on average 1.0 eV from the measured one and its dE/dP 7 meV per GPa, though a soft crystal's error per GPa can be many times that."}, "notes": ["The remaining notes are on the crystal's structure and ground state.", "The gap in r²SCAN is typically 20 to 30% too narrow, by our tests."], "structure": {"cell": {"a": 9.619, "b": 5.398, "c": 5.665}, "sites": [["Li", "8d", 0.1189, 0.0002, 0.0654], ["O", "4c", 0.4792, 0.25, 0.3889], ["H", "4c", 0.4447, 0.25, 0.2288], ["Cl", "4c", 0.2969, 0.25, 0.8854]], "relaxed_in": "r²SCAN", "starting_structure": "a calculated one from the Materials Project"}, "values": {"gap_slope_with_pressure_meV_per_GPa": 88.7, "gap_slope_with_log_volume_eV": -2.09, "least_direct_gap_slope_with_log_volume_eV": -2.23, "hydrostatic_bulk_modulus_GPa": 23.6}, "ground_state": {"method": "r²SCAN", "program": "dft", "energy_above_hull_meV_per_atom": 2, "band_gap_eV": 5.86, "magnetic_order": "none"}, "notes_on_the_results": {"notes": ["With 2% less and more volume (steps of 0.02 in ln V), and the shape and atoms relaxed, the pressure changes by +0.49 and −0.45 GPa, which is a bulk modulus of 23.6 GPa. Each 1% of volume changes a by 0.44%, b by 0.28% and c by 0.28%.", "The r²SCAN gap changes by +42 meV when squeezed and by −42 meV when stretched, so dE/d ln V is −2.09 eV and dE/dP is 88.7 meV per GPa.", "The least direct gap changes by +45 meV when squeezed and by −44 meV when stretched, so its dE/d ln V is −2.23 eV and its dE/dP is 94.6 meV per GPa."]}, "run_times": {"this_property": ["r²SCAN relaxation in a fixed cell, 6 runs (20 atoms, 144 k-points): from 11 s (2 steps) to 20 s (4 steps) on 16 vCPUs (Intel Xeon), summing to 80 s.", "r²SCAN single point with band energies, 2 runs (20 atoms, 36 k-points, bands at 23 k-points): 14 to 15 s each on 4 vCPUs (Intel Xeon).", "r²SCAN single point with band energies (20 atoms, 36 k-points, bands at 51 k-points): 8 s on 16 vCPUs (Intel Xeon).", "Together these used 25 vCPU-minutes."]}}